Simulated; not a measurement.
{"formula": "Ca3N2", "space_group": "C2/m", "property": "spin–orbit splittings at the band edges", "method": {"name": "r²SCAN with spin–orbit coupling", "program": "dft", "known_error": "In our tests on 11 semiconductors with no atom heavier than tellurium, r²SCAN's split-off energies were typically 5% under the measured ones (in Carrier and Wei, arXiv:cond-mat/0403409), while its gaps are usually too narrow, and its spin splittings have had only one test against measurement (Sakano et al., arXiv:1205.3005)."}, "notes": ["The bands, and so the gap, were made self-consistent with spin–orbit coupling, with no atom moved.", "The crystal has an inversion, which with time reversal keeps every level twofold, so no band's spins are split.", "Coordinates of k are in the reciprocal axes of the conventional cell.", "The remaining notes are on the crystal's structure and ground state.", "A real form can lie above another if it is made at high pressure or temperature. DFT can also misrank two forms, as r²SCAN puts rutile above anatase, and hcp Co above bcc.", "The gap in r²SCAN is typically 20 to 30% too narrow, by our tests."], "caution": "The crystal's structure or ground state is in some doubt; see the notes after the results.", "values": {"r²SCAN_gap_without_the_coupling_eV": 1.92, "r²SCAN_gap_with_the_coupling_eV": 1.92, "valence_top_at": "zone-boundary point k = (1, 0, 0)", "conduction_bottom_at": "Γ", "valence_spin_splitting_meV": 0, "valence_spin_splitting_coefficient_α_eV_Å": 0, "conduction_spin_splitting_meV": 0, "conduction_spin_splitting_coefficient_α_eV_Å": 0}, "measured": ["Measured on Ca3N2 (α, anti-bixbyite, Ia-3): band gap 1.55 eV."], "structure": {"cell": {"a": 14.872, "b": 3.777, "c": 9.299, "beta": 100.51}, "sites": [["Ca", "2a", 0, 0, 0], ["Ca", "4i", 0.0302, 0, 0.6597], ["Ca", "4i", 0.2904, 0, 0.3791], ["Ca", "4i", 0.3278, 0, 0.0346], ["Ca", "4i", 0.3732, 0, 0.7216], ["N", "4i", 0.141, 0, 0.4881], ["N", "4i", 0.1825, 0, 0.1305], ["N", "4i", 0.4692, 0, 0.1885]], "relaxed_in": "r²SCAN", "starting_structure": "a calculated one from the Materials Project"}, "ground_state": {"method": "r²SCAN", "program": "dft", "energy_above_hull_meV_per_atom": 39, "magnetic_order": "none"}, "notes_on_the_results": {"notes": ["Without the coupling, neither edge is a threefold level that lies clear of the other bands, so no split-off energy is given.", "The remaining notes are on the crystal's structure and ground state.", "The crystal lies 39 meV per atom above another structure of this formula, one from the Materials Project in space group Ia-3."]}, "run_times": {"this_property": ["r²SCAN+SOC single point with band energies (15 atoms, 36 k-points, with a search for the band edges over many further k-points): 13 s on 16 vCPUs (AMD EPYC)."]}}